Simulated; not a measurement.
{"title": "On fluorinated bixbyite In₂O₃(111), with 3.4 F per nm², SnCl₄ hands one Cl to one In atom, and leaves with one of the surface's halogen atoms", "sort": "barrier of a ligand exchange", "process": "A model of a step in thermal atomic layer etching. Materials and reagents are varied systematically, so this pair needn't be a known or workable etch.", "equation": "F* + SnCl₄ → Cl* + SnFCl₃", "notation": "A star marks what is bound to the surface. Each gas is the one written molecule, though some would condense or form dimers, as those of Al and Ga do strongly.", "surface": "fluorinated bixbyite In₂O₃(111), with 3.4 F per nm². The reacting atom is one of the top In atoms, chosen for its bonds to F. It starts with 3 O and 3 F as neighbours, of which no F is terminal. Only paths that hand the ligand to that atom were searched.", "series": [{"series": "On fluorides and fluorinated surfaces, SnCl₄ hands one Cl to a metal atom, and leaves with one of the surface's halogen atoms", "what_changes": "the surface", "here": "fluorinated bixbyite In₂O₃(111), with 3.4 F per nm²"}, {"series": "On fluorinated bixbyite In₂O₃(111), with 3.4 F per nm², a reagent hands one Cl to one In atom, and leaves with one of the surface's halogen atoms", "what_changes": "the reagent", "here": "SnCl₄"}, {"series": "On fluorinated bixbyite In₂O₃(111), with 3.4 F per nm², MCl₄ hands one Cl to one In atom, and leaves with one of the surface's halogen atoms", "what_changes": "the central atom M", "here": "Sn"}], "method": {"slab": "The slab was cut from the bulk crystal, with 3 trilayers, of which the lowest is held. Some of the top layer's O were each exchanged for two F, at places that were sought with the learned potential PET-MAD and ranked in r²SCAN+rVV10. Its back has the same ending, which is held too. For this record DFT relaxed all but the 43 held atoms of the slab's 126 (In₄₈O₆₆F₁₂), in a periodic cell of 14.32 by 14.32 Å at 120° (1.78 nm²) that is 27.5 Å high.", "dft": "Plane-wave PAW DFT, with a cutoff of 570 eV (around which the plane waves fade out), a 2×2 mesh of k-points shifted from Γ by 0.5 and 0.5 of a step, Gaussian smearing of 0.02 eV and a dipole correction. Each gas is one molecule in a box, at the same cutoff. Structures were converged on r²SCAN+rVV10's own forces, to 0.03 eV/Å unless a doubt says otherwise, by our optimiser, in which a learned potential only chooses the next point. Each energy is then a single point with a search for lower electronic states, magnetic ones included. The values in HSE06-D3(BJ), rev-vdW-DF2, RPBE and ωB97M-V are such single points on r²SCAN+rVV10's structures, and not those methods' own minima or saddles. RPBE has no dispersion term, so can put a state that dispersion binds, as it does a large adsorbed molecule, far too high.", "search": "Paths were searched with the potential PET-MAD (PET-MAD-S 1.6, learned from r²SCAN without spin), with D3(BJ) added. From 48 choices of reacting atoms it relaxed 207 poses with the bonds half made, tried to climb from 35 of them to saddles, and drove the bonds from 20 other starts, and found 35 paths, repeats included. The choices were of these sorts: Sn goes to a bridging F of the same In atom; Sn goes to a bridging F that isn't bonded to that In atom. 3 of the lowest paths were then tried in DFT. The record gives one that runs downhill from the gas if there is one, and otherwise the lowest, preferring those without side reactions. Each saddle has a negative curvature in DFT, and was followed down on both sides. A lower path, or another reaction altogether, may exist. Any barrier between the gas and the path's start wasn't searched for in DFT. Where a path's products lie above its saddle, it was ranked mostly by their energy in the potential. The potential also searched for deeper bound states, from about 30 starts in which the ligand had already passed. In r²SCAN+rVV10, none had a rise to the products over 0.1 eV above the path's largest.", "zero_point_terms": "They are harmonic, from the vibrations of 15 atoms at and around the reacting bonds, with all the others held.", "warnings": "The optimiser's points go through the program's interface for dynamics, which can warn of a trajectory's energy whenever the search jumps to an unrelated structure. A real change of electronic state at a given structure shows against its single point, and is then listed as a doubt."}, "known_errors": ["This sort missed our check against the temperatures at which chlorosilanes begin to exchange Cl for F on fluoride powders, which tests only an order. Over 14 cases, the path's highest point over the free reagent in r²SCAN+rVV10 put 16 of 22 like pairs (73%) in the measured order, where the mark was 75% and chance gives 50%. No other reagent or sort of surface was tested. Si(CH₃)₄, which doesn't react, lay above SiCl₄ on 5 of the 5 fluorides that have both values, where the mark was 5 of 6. No single step's measured barrier was found.", "A search with twice the effort and another seed led DFT to a highest saddle or a product over 0.1 eV lower in 8 of 28 repeated cases (by up to 1.19 eV), and to another sort of outcome in 3. On bare oxides alone, it found a lower one in 4 of 7. A finer k-mesh changed 14 cases' energies by 0.003 eV on average (0.4% of their mean size), and by at most 0.01.", "Molecules and crystals passed our check of the changes between like cases, against measured or tabulated enthalpies, which include the vibrations that these energies lack. r²SCAN+rVV10's mean errors, with their shares of the enthalpies' mean size, were 0.17 eV (5%) for 19 sublimations of halides, 0.10 eV (9%) for 13 gaseous dimers and adducts, 0.31 eV (33%) for 9 gas reactions that each exchange two to four F for Cl (half of it from InF₃ alone) and 0.33 eV (35%) for 4 reactions that form gaseous acetylacetonates. In the first two groups its values mostly lie above the enthalpies. On r²SCAN+rVV10's structures the four shares were 4, 8, 50 and 52% in HSE06-D3(BJ); 11, 10, 39 and 46% in rev-vdW-DF2; 43, 42, 41 and 53% in RPBE; 4, 5, 35 and 24% in ωB97M-V.", "Energies are electronic ones, extrapolated to no smearing, with no zero-point, thermal or entropy terms and no spin–orbit coupling. They hold for this slab and coverage, and the slab's size wasn't varied for this case."], "doubts": ["Some of these results are doubtful; see the notes after them."], "reacting_bonds": {"site_and_mechanism": "Sn goes to a bridging F that isn't bonded to that In atom", "bonds_to_form": ["Cl130–In102", "Sn127–F126"], "bonds_to_break": ["Sn127–Cl130"]}, "outcome": "One saddle was found on the path. The step's largest rise is from the adsorbed complex to the products apart.", "values": [{"quantity": "barrier", "definition": "The energy of the saddle less that of the adsorbed complex. The path itself starts 1.08 eV above the latter, and no barrier between those two was calculated.", "eV": {"HSE06-D3(BJ)": 1.3, "rev-vdW-DF2": 1.26, "RPBE": 1.04}, "zero_point_term_to_add_eV": {"r²SCAN+rVV10": -0.01}}, {"quantity": "saddle's energy from the gas", "definition": "The energy of the saddle less that of the reactants apart. It's negative where the saddle lies below the gas's level.", "eV": {"r²SCAN+rVV10": -0.71, "HSE06-D3(BJ)": -0.77, "rev-vdW-DF2": -0.17, "RPBE": 1.17, "ωB97M-V": -0.61}, "agreement": "The slab's 4 methods with dispersion agree on the sign, and span 0.60 eV, or 85% of r²SCAN+rVV10's value. RPBE, without dispersion, has the opposite sign to r²SCAN+rVV10.", "zero_point_term_to_add_eV": {"r²SCAN+rVV10": 0.04}}, {"quantity": "reverse barrier", "definition": "The energy of the saddle less that of the path's end.", "eV": {"r²SCAN+rVV10": 0.77, "HSE06-D3(BJ)": 0.81, "rev-vdW-DF2": 0.88, "RPBE": 0.97, "ωB97M-V": 0.8}, "agreement": "The slab's 4 methods with dispersion span 0.11 eV, or 14% of r²SCAN+rVV10's value.", "zero_point_term_to_add_eV": {"r²SCAN+rVV10": 0.0}}, {"quantity": "largest rise", "definition": "Each method's own largest rise from one state to a later one, between the reactants and the products, among the states that it calculated. In r²SCAN+rVV10 it's from the adsorbed complex to the products apart.", "eV": {"r²SCAN+rVV10": 2.0, "HSE06-D3(BJ)": 1.92, "rev-vdW-DF2": 1.4, "RPBE": 1.17, "ωB97M-V": 1.89}, "agreement": "The slab's 4 methods with dispersion span 0.60 eV, or 30% of r²SCAN+rVV10's value.", "zero_point_term_to_add_eV": {"r²SCAN+rVV10": -0.05}}, {"quantity": "adsorption energy", "definition": "The energy of the adsorbed complex less that of the reactants apart. It's negative where the gas binds. That state is a chemically bound adduct, with Sn127–O93 formed. Only places near the reacting sites were searched.", "eV": {"HSE06-D3(BJ)": -2.07, "rev-vdW-DF2": -1.44, "RPBE": 0.14, "ωB97M-V": -1.96}, "zero_point_term_to_add_eV": {"r²SCAN+rVV10": 0.05}}, {"quantity": "reaction energy", "definition": "The energy of the products apart less that of the reactants apart. It's negative where the step releases energy. The surface after was relaxed from this path's end, and may not be in its lowest form.", "eV": {"r²SCAN+rVV10": -0.06, "HSE06-D3(BJ)": -0.15, "rev-vdW-DF2": -0.03, "RPBE": 0.12, "ωB97M-V": -0.07}, "agreement": "The slab's 4 methods with dispersion agree on the sign, and span 0.12 eV. RPBE, without dispersion, has the opposite sign to r²SCAN+rVV10.", "zero_point_term_to_add_eV": {"r²SCAN+rVV10": 0.01}}, {"quantity": "reaction energy before anything leaves", "definition": "The energy of the path's end less that of the reactants apart.", "eV": {"r²SCAN+rVV10": -1.47, "HSE06-D3(BJ)": -1.57, "rev-vdW-DF2": -1.05, "RPBE": 0.2, "ωB97M-V": -1.41}, "agreement": "The slab's 4 methods with dispersion agree on the sign, and span 0.52 eV, or 35% of r²SCAN+rVV10's value. RPBE, without dispersion, has the opposite sign to r²SCAN+rVV10.", "zero_point_term_to_add_eV": {"r²SCAN+rVV10": 0.04}}, {"quantity": "desorption energy of what leaves", "definition": "The energy of the products apart less that of the path's end. It includes the surface's relaxation afterwards, and no barrier to it was searched for.", "eV": {"r²SCAN+rVV10": 1.41, "HSE06-D3(BJ)": 1.43, "rev-vdW-DF2": 1.02, "RPBE": -0.09, "ωB97M-V": 1.34}, "agreement": "The slab's 4 methods with dispersion agree on the sign, and span 0.41 eV, or 29% of r²SCAN+rVV10's value. RPBE, without dispersion, has the opposite sign to r²SCAN+rVV10.", "zero_point_term_to_add_eV": {"r²SCAN+rVV10": -0.03}}], "rate_constants": {"about": "log₁₀ of rates in s⁻¹ over one saddle at one site, by harmonic transition-state theory. Each takes its method's energies, and r²SCAN+rVV10's quantum vibrations of the atoms that the zero-point terms cover, with those under 50 cm⁻¹ raised to that. The spread is that of the methods with dispersion. It isn't the whole error, since tunnelling, other paths, anharmonic motion and the other atoms' entropy are left out. None is given where a barrier is too low for the theory, or from a molecule that the method binds by under 3kT. They haven't been checked against measurements, and aren't rates of growth or etching.", "tables": [{"of": "From the gas over the saddle. It's for a free site and an ideal gas at 1 Torr, and holds while adsorbed molecules mostly desorb again. None is given where they would mostly fill the site. The products lie above this saddle, so the whole step can be far slower.", "rates": [{"celsius": 250, "log10_per_second": {"r²SCAN+rVV10": null, "HSE06-D3(BJ)": null, "rev-vdW-DF2": 0.8, "RPBE": -12.2, "ωB97M-V": null}}, {"celsius": 350, "log10_per_second": {"r²SCAN+rVV10": null, "HSE06-D3(BJ)": null, "rev-vdW-DF2": 0.7, "RPBE": -10.2, "ωB97M-V": null}}]}, {"of": "From the adsorbed complex over the saddle. The molecule can desorb instead, so this doesn't rank gases by how readily they react. The products lie above this saddle, so the whole step can be far slower.", "rates": [{"celsius": 150, "log10_per_second": {"r²SCAN+rVV10": -2.7, "HSE06-D3(BJ)": -2.1, "rev-vdW-DF2": -1.6, "RPBE": null, "ωB97M-V": -2.7}, "spread_in_decades": 1.1}, {"celsius": 250, "log10_per_second": {"r²SCAN+rVV10": 0.4, "HSE06-D3(BJ)": 0.9, "rev-vdW-DF2": 1.3, "RPBE": null, "ωB97M-V": 0.4}, "spread_in_decades": 0.9}, {"celsius": 350, "log10_per_second": {"r²SCAN+rVV10": 2.5, "HSE06-D3(BJ)": 2.9, "rev-vdW-DF2": 3.3, "RPBE": null, "ωB97M-V": 2.5}, "spread_in_decades": 0.8}]}, {"of": "Backwards from the path's end over the saddle. The molecule can desorb instead, so this doesn't rank gases by how readily they react.", "rates": [{"celsius": 150, "log10_per_second": {"r²SCAN+rVV10": 2.7, "HSE06-D3(BJ)": 2.2, "rev-vdW-DF2": 1.3, "RPBE": null, "ωB97M-V": 2.2}, "spread_in_decades": 1.4}, {"celsius": 250, "log10_per_second": {"r²SCAN+rVV10": 4.4, "HSE06-D3(BJ)": 4.0, "rev-vdW-DF2": 3.3, "RPBE": null, "ωB97M-V": 4.1}, "spread_in_decades": 1.1}, {"celsius": 350, "log10_per_second": {"r²SCAN+rVV10": 5.6, "HSE06-D3(BJ)": 5.3, "rev-vdW-DF2": 4.7, "RPBE": null, "ωB97M-V": 5.3}, "spread_in_decades": 0.9}]}]}, "notes": ["The bond Sn127–F126 is already made at the path's start, so the reagent is chemically bound there, and any barrier to that bond's forming is unknown."], "states": {"about": "All of these are r²SCAN+rVV10's, unless a key names another method. An atom's number is its place in the cell, and a bonded neighbour is any atom within about 1.3 times the sum of the covalent radii, which at a saddle can be a mere contact. Energies count from the surface before the step, with any arriving gas far away. An imaginary wavenumber is from DFT's curvature along a direction that the optimiser's model gave, so its size is a lower limit. A slab's gap and edges are those of the whole thin slab at its k-points, surface states and underside included, so they aren't the material's own. Those points omit Γ, so they can overstate even the slab's gap, and serve only to compare states. Where a molecule has no bound empty level, its LUMO is a state of its box. The dipole is the whole cell's, and is positive where its positive end is on top.", "in_order": [{"state": "the surface before the step", "is": "a minimum", "bonded_neighbours_Å": {"In102": "O85 2.11, O86 2.11, O84 2.11, F122 2.22, F123 2.22, F121 2.22", "F126": "In111 2.20, In104 2.27"}, "bader_charges_e": {"In102": 2.03, "F126": -0.79}, "gap_eV": {"r²SCAN+rVV10": 1.99, "HSE06-D3(BJ)": 2.96}, "band_edges_from_the_vacuum_eV": {"r²SCAN+rVV10": {"highest_filled": -7.25, "lowest_empty": -5.26}, "HSE06-D3(BJ)": {"highest_filled": -7.94, "lowest_empty": -4.98}}, "dipole_e_Å": 0.04}, {"state": "the arriving gas", "is": "a molecule of SnCl₄", "lengths_Å": {"Sn127–Cl130": 2.3}, "bonded_neighbours_Å": {"Sn127": "Cl128 2.29, Cl129 2.29, Cl130 2.30, Cl131 2.30", "Cl130": "Sn127 2.30"}, "bader_charges_e": {"Sn127": 2.08, "Cl130": -0.52}, "homo_lumo_gap_eV": {"r²SCAN+rVV10": 4.75, "HSE06-D3(BJ)": 5.72}}, {"state": "the adsorbed complex", "is": "a minimum off the path, the lowest that was found with the gas whole, which may lie at another site", "lengths_Å": {"Sn127–Cl130": 2.59, "Sn127–F124": 2.01, "Sn127–O93": 2.11}, "bonded_neighbours_Å": {"O93": "Sn127 2.11, In98 2.16, In103 2.32, In96 2.56", "F124": "Sn127 2.01, In98 2.23", "Sn127": "F124 2.01, O93 2.11, Cl131 2.32, Cl128 2.42, Cl129 2.46, Cl130 2.59", "Cl130": "Sn127 2.59, In110 2.60"}, "bader_charges_e": {"O93": -1.29, "F124": -0.75, "Sn127": 2.31, "Cl130": -0.62, "sum over the atoms from the gas": 0.02}, "gap_eV": {"r²SCAN+rVV10": 1.98, "HSE06-D3(BJ)": 2.94}, "dipole_e_Å": -0.54, "other_bonds_since_the_reactants": "O93–Sn127, In96–Cl129, In98–F124, In103–Cl128, In110–Cl130 and F124–Sn127 formed, and In71–O93, In103–F124 and In110–F124 parted"}, {"state": "the path's start", "is": "a minimum", "energy_eV": -0.98, "lengths_Å": {"Cl130–In102": 3.96, "Sn127–F126": 2.0, "Sn127–Cl130": 2.33}, "other_bonds_since_the_reactants": "In97–Cl129 and F122–Sn127 formed, and In104–F126 and Sn127–Cl129 parted"}, {"state": "the saddle", "is": "a saddle", "energy_eV": -0.71, "lengths_Å": {"Cl130–In102": 2.69, "Sn127–Cl130": 2.63}, "angles_deg": {"Sn127–Cl130–In102": 122, "Cl130–Sn127–F126": 80}, "imaginary_wavenumber_per_cm": 30, "bonded_neighbours_Å": {"In102": "O86 2.11, O84 2.12, O85 2.13, F123 2.20, F121 2.29, Cl130 2.69", "F126": "Sn127 2.06, In111 2.10", "Cl130": "Sn127 2.63, In102 2.69"}, "bader_charges_e": {"In102": 1.96, "F126": -0.76, "Sn127": 2.34, "Cl130": -0.59}, "gap_eV": {"r²SCAN+rVV10": 1.93, "HSE06-D3(BJ)": 2.91}, "dipole_e_Å": -0.49, "other_bonds_since_the_reactants": "In97–Cl129 and F122–Sn127 formed, and In102–F122, In104–F126 and In111–F122 parted"}, {"state": "the path's end", "is": "a minimum", "energy_eV": -1.47, "lengths_Å": {"Cl130–In102": 2.56, "Sn127–Cl130": 4.35}, "bonded_neighbours_Å": {"In102": "O84 2.09, O86 2.12, O85 2.12, F123 2.23, F121 2.25, Cl130 2.56", "F126": "Sn127 2.06, In111 2.39", "Cl130": "In102 2.56, In111 2.62, In101 2.87"}, "bader_charges_e": {"In102": 1.96, "F126": -0.79, "Sn127": 2.36, "Cl130": -0.59}, "gap_eV": {"r²SCAN+rVV10": 2.03, "HSE06-D3(BJ)": 2.99}, "dipole_e_Å": -0.27, "other_bonds_since_the_reactants": "In97–Cl129, In101–Cl130, In104–Cl128, In111–Cl130 and F122–Sn127 formed, and In101–F122, In102–F122, In104–F126 and In111–F122 parted"}, {"state": "the surface after the step", "is": "a minimum", "lengths_Å": {"Cl130–In102": 2.62}, "bonded_neighbours_Å": {"In102": "O84 2.09, O86 2.11, O85 2.11, F121 2.23, F123 2.23, Cl130 2.62", "Cl130": "In102 2.62, In111 2.64, In101 2.84"}, "bader_charges_e": {"In102": 1.97, "Cl130": -0.62}, "gap_eV": {"r²SCAN+rVV10": 2.02, "HSE06-D3(BJ)": 2.98}, "band_edges_from_the_vacuum_eV": {"r²SCAN+rVV10": {"highest_filled": -7.27, "lowest_empty": -5.26}, "HSE06-D3(BJ)": {"highest_filled": -7.96, "lowest_empty": -4.98}}, "dipole_e_Å": 0.03, "other_bonds_since_the_reactants": "In101–Cl130, In104–F122 and In111–Cl130 formed, and In101–F122 and In102–F122 parted"}, {"state": "the leaving gas", "is": "a molecule of SnCl₃F", "lengths_Å": {"Sn127–F126": 1.9}, "bonded_neighbours_Å": {"F126": "Sn127 1.90", "Sn127": "F126 1.90, Cl131 2.29, Cl128 2.29, Cl129 2.29"}, "bader_charges_e": {"F126": -0.69, "Sn127": 2.24}, "homo_lumo_gap_eV": {"r²SCAN+rVV10": 4.89, "HSE06-D3(BJ)": 5.87}}]}, "structures": {"about": "Positions in Å of the reacting groups and the atoms that hold them, with the vacuum along +z. The minima and saddles are r²SCAN+rVV10's. The slab is periodic in its plane, so two bonded atoms may be printed a cell apart.", "the path's start": "O84 15.98 0.98 12.28; O85 14.36 -1.92 12.29; O86 12.71 0.94 12.32; In97 9.28 -3.23 13.07; In101 12.55 -3.03 13.08; In102 14.37 -0.02 13.19; In104 7.11 0.05 13.23; In111 10.93 0.26 13.36; F121 14.39 1.90 14.31; F122 12.76 -1.11 14.38; F123 15.98 -0.98 14.32; F126 11.16 0.47 15.52; Sn127 11.74 -1.09 16.63; Cl128 10.43 -0.67 18.48; Cl129 9.39 -1.76 15.28; Cl130 13.80 -0.12 17.11; Cl131 12.24 -3.34 16.55", "the saddle": "O84 15.95 0.95 12.34; O85 14.28 -1.88 12.42; O86 12.77 0.92 12.35; In97 9.28 -3.27 13.09; In101 12.57 -3.16 13.02; In102 14.37 0.02 13.39; In104 7.11 0.07 13.20; In111 10.92 0.27 13.23; F121 14.45 2.12 14.30; F122 12.06 -2.02 14.72; F123 16.05 -1.00 14.37; F126 10.22 -0.16 15.16; Sn127 11.20 -1.43 16.45; Cl128 10.36 -0.15 18.19; Cl129 9.20 -2.81 15.77; Cl130 13.17 0.17 15.79; Cl131 12.37 -3.07 17.58", "the path's end": "O84 15.98 0.99 12.27; O85 14.33 -1.92 12.30; O86 12.68 0.95 12.30; In97 9.24 -3.26 13.06; In101 12.54 -3.05 13.07; In102 14.37 0.01 13.17; In104 7.12 0.08 13.28; In111 10.91 0.19 13.39; F121 14.40 1.95 14.31; F122 10.60 -1.34 17.25; F123 16.02 -0.97 14.30; F126 9.63 -1.26 14.79; Sn127 8.82 -1.65 16.65; Cl128 7.48 0.20 16.09; Cl129 8.19 -3.72 15.62; Cl130 12.75 -0.88 14.93; Cl131 7.89 -2.13 18.72"}, "notes_on_the_results": {"doubts": ["The path's start lies 1.08 eV above the adsorbed complex. No path up to it was converged, so a higher saddle may lie there.", "In the adsorbed complex, from which the barrier counts, the gas is bonded to O93, In96, In103, In110 and F124 and not to the reacting site. In r²SCAN+rVV10 1.08 eV of that value is its move from there to the path's start."]}, "run_times": ["search for a molecule's low forms with the learned potential OrbMol-v2, 2 runs (5 atoms): 13 to 14 s each on 8 vCPUs (AMD EPYC).", "search for the step's paths with the learned potential PET-MAD and D3(BJ) (131 atoms): 6,716 s on 16 vCPUs (Intel Xeon).", "r²SCAN+rVV10 relaxation, with the learned potential PET-MAD choosing the steps, 6 runs (126 to 131 atoms): 103 to 1,242 s each on 16 vCPUs (AMD EPYC, AMD EPYC 9755, Intel Xeon, Intel Xeon Platinum 8488C).", "r²SCAN+rVV10 single point, with a search for lower electronic states, 9 runs (126 to 131 atoms): 194 to 550 s each on 16 vCPUs (AMD EPYC, Intel Xeon, Intel Xeon 6975P-C, Intel Xeon Platinum 8488C).", "r²SCAN+rVV10 relaxation of a molecule in the DFT code, with the learned potential PET-MAD choosing the steps, 3 runs (5 atoms): 15 to 30 s each on 8 vCPUs (AMD EPYC, AMD EPYC 9755).", "r²SCAN+rVV10 single point of a molecule in the DFT code, with a search for lower electronic states, 5 runs (5 atoms): 20 to 41 s each on 8 vCPUs (AMD EPYC).", "r²SCAN+rVV10 search for saddles and their ends in the DFT code, with the learned potential PET-MAD choosing the steps (131 atoms): 4,771 s on 16 vCPUs (AMD EPYC 9755).", "rev-vdW-DF2 single point of a molecule in the DFT code, with a search for lower electronic states, 4 runs (5 atoms): 17 to 35 s each on 8 vCPUs (AMD EPYC, Intel Xeon).", "RPBE single point of a molecule in the DFT code, with a search for lower electronic states, 4 runs (5 atoms): 9 to 20 s each on 8 vCPUs (AMD EPYC, Intel Xeon).", "HSE06-D3(BJ) single point of a molecule in the DFT code, with a search for lower electronic states, 2 runs (5 atoms): 20 to 29 s each on 8 vCPUs (AMD EPYC).", "ωB97M-V single point of a molecule in the DFT code, with a search for lower electronic states, 2 runs (5 atoms): 51 to 107 s each on 8 vCPUs (AMD EPYC, Intel Xeon).", "rev-vdW-DF2 single point, with a search for lower electronic states, 2 runs (126 atoms): 174 to 227 s each on 16 vCPUs (AMD EPYC).", "RPBE single point, with a search for lower electronic states, 2 runs (126 atoms): 143 to 217 s each on 16 vCPUs (AMD EPYC).", "HSE06-D3(BJ) single point, with a search for lower electronic states (126 atoms): 31 s on one H200.", "ωB97M-V single point, with a search for lower electronic states, 2 runs (126 atoms): 99 to 102 s each on one H200.", "rev-vdW-DF2 single points on 4 structures in the DFT code, with a search for lower electronic states (131 atoms): 769 s on 16 vCPUs (AMD EPYC).", "RPBE single points on 4 structures in the DFT code, with a search for lower electronic states (131 atoms): 1,373 s on 16 vCPUs (Intel Xeon Platinum 8488C).", "HSE06-D3(BJ) single points on 4 structures in the DFT code, with a search for lower electronic states (131 atoms): 147 s on one H100.", "ωB97M-V single points on 4 structures in the DFT code, with a search for lower electronic states (131 atoms): 474 s on one H100.", "r²SCAN+rVV10 force constants by finite differences in the DFT code, 5 runs (126 to 131 atoms): 3,162 to 7,198 s each on 16 vCPUs (Intel Xeon, Intel Xeon 6975P-C, Intel Xeon Platinum 8375C).", "r²SCAN+rVV10 force constants by finite differences in the DFT code, 2 runs (5 atoms): 98 to 183 s each on 8 vCPUs (AMD EPYC, Intel Xeon).", "search for bound states with the learned potential PET-MAD and D3(BJ) (131 atoms): 354 s on 16 vCPUs (AMD EPYC).", "search for low forms with the learned potential PET-MAD and D3(BJ) (126 atoms): 1,019 s on 16 vCPUs (AMD EPYC).", "HSE06-D3(BJ) single point, with a search for lower electronic states (126 atoms): 37 s on one H100.", "r²SCAN+rVV10 relaxation of a molecule in the DFT code, with the learned potential OrbMol-v2 choosing the steps, 2 runs (5 atoms): 16 to 20 s each on 16 vCPUs (AMD EPYC).", "HSE06-D3(BJ) single point of a molecule in the DFT code, with a search for lower electronic states, 2 runs (5 atoms): 8 to 11 s each on one H200.", "ωB97M-V single point of a molecule in the DFT code, with a search for lower electronic states, 2 runs (5 atoms): 11 to 16 s each on one H200."]}